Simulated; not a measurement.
{"formula": "La3FeAlS7", "space_group": "P6_3", "property": "surface energy and band edges", "of": {"face": "(1 0 -1 0)", "termination": "half a plane of Fe, with S at 0.77 Å beneath it as cut"}, "method": {"name": "r²SCAN on a slab, with HSE06 for the band edges that are marked so", "program": "dft", "known_error": "Magnets with a gap are untested, and on ten faces of other crystals ionisation energies were on average 0.8 eV too low in r²SCAN and 0.4 eV off in HSE06, and up to 1.7 and 1.1 too low."}, "notes": ["The slab was started in the crystal's magnetic order, and no other was tried at the face.", "The moments are sizes, for each element's outermost atoms, however deep those lie. Each is within a sphere whose radius is about 0.4 of its atom's shortest bond, so a change in that bond at the face changes the value by that alone.", "The cut leaves half of one plane on each side, and a face that ends in a whole plane can have very different values.", "The cut breaks 9.7 Fe–S (2.55 to 2.57 Å) and 9.7 La–S (2.92 to 3.04 Å) bonds per nm², for the two new faces together.", "The slab's atoms weren't shaken in DFT, so any distortion that orders the orbitals at the face may have been missed. In our tests with a U on six faces whose ions have a choice of orbitals, shaking lowered two surface energies, by 12 and 23%.", "The slab is bare and stoichiometric. A learned potential (PET-OMat) chose its cut and starting positions, from which r²SCAN relaxed it, with its middle held. A reconstruction may have been missed.", "The remaining notes are on the crystal's structure and ground state.", "r²SCAN can choose the wrong magnetic order, or give one to a crystal that really has none."], "caution": "The crystal's structure or ground state is in some doubt; see the notes after the results.", "structure": {"cell": {"a": 10.193, "c": 6.088}, "sites": [["La", "6c", 0.1406, 0.3738, 0], ["Fe", "2a", 0, 0, 0.2927], ["Al", "2b", "1/3", "2/3", 0.4209], ["S", "2b", "1/3", "2/3", 0.7849], ["S", "6c", 0.0871, 0.2284, 0.5481], ["S", "6c", 0.1014, 0.5815, 0.2764]], "relaxed_in": "r²SCAN", "starting_structure": "a calculated one from the Materials Project", "slab": {"atoms": 96, "thickness_A": 35.5, "surface_cell": {"a": 6.09, "b": 10.14, "gamma": 90.0}}}, "values": {"surface_energy_J_per_m2": 0.65, "ionisation_energy_eV": 4.68, "electron_affinity_eV": 3.9, "ionisation_energy_hse06_eV": 5.64, "electron_affinity_hse06_eV": 3.0, "gap_at_face_eV": 0.78, "tensile_surface_stress_averaged_over_directions_N_per_m": -0.3, "outer_atoms_move_out_from_slab_middle_A": {"Fe": -0.7}, "moment_within_spheres_of_topmost_atoms_μB": {"Fe": 3.08}, "their_moment_within_spheres_in_the_crystal_μB": {"Fe": 3.36}}, "ground_state": {"method": "r²SCAN", "program": "dft", "energy_above_hull_meV_per_atom": 0, "magnetic_order": "antiferromagnetic", "kind_of_order_is_decided_in_this_method": false}, "notes_on_the_results": {"notes": ["The remaining notes are on the crystal's structure and ground state.", "The magnetic order is undecided, since the states that were compared may fill their orbitals differently.", "A distortion to a lower symmetry strains the crystal by up to 0.6% and shifts atoms by up to 0.04 Å, which is averaged out in the structure that is given.", "Without a U, the gap in r²SCAN of a compound with moments on an open d shell can be several times too narrow."]}, "run_times": {"this_property": ["The learned potential PET-OMat, first guess at the structure, which DFT may not use (48 atoms): 12 s on 4 vCPUs (AMD EPYC).", "The learned potential PET-OMat, screening and relaxations of candidate slabs, 6 runs: from 8 s (at most 96 atoms) to 9.4 min (at most 200 atoms, 7 faces) on 16 vCPUs (AMD EPYC), summing to 21 min.", "r²SCAN single point, 3 runs (spin-polarised): from 6.3 min (48 atoms, 264 k-points) to 20 min (240 atoms, 4 k-points, cell with vacuum) on 32 vCPUs, summing to 43 min.", "r²SCAN single point, 11 runs (spin-polarised): from 66 s (48 atoms, 6 k-points, cell with vacuum) to 17 min (144 atoms, 10 k-points, cell with vacuum) on 16 vCPUs (AMD EPYC), summing to 59 min.", "r²SCAN single point, out of memory (240 atoms, 16 k-points, spin-polarised, cell with vacuum): 21 s on 16 vCPUs (AMD EPYC).", "r²SCAN relaxation in a fixed cell, 3 runs (spin-polarised, cell with vacuum): from 3.8 min (48 atoms, 12 k-points, 7 steps) to 14 min (96 atoms, 8 k-points, 9 steps) on 16 vCPUs (AMD EPYC), summing to 28 min.", "r²SCAN relaxation in a fixed cell (144 atoms, 8 k-points, spin-polarised, cell with vacuum, 6 steps): 14 min on 32 vCPUs (AMD EPYC).", "r²SCAN single point with band energies, 4 runs (spin-polarised): from 19 s (24 atoms, 12 k-points, bands at 1 k-point) to 28 min (144 atoms, 10 k-points, bands at 17 k-points, cell with vacuum) on 16 vCPUs (AMD EPYC), summing to 38 min.", "HSE06 single point with band energies (24 atoms, 12 k-points, bands at 2 k-points, spin-polarised): 3.3 min on 16 vCPUs (AMD EPYC).", "HSE06 single point (48 atoms, 6 k-points, spin-polarised, cell with vacuum): 9.7 min on 16 vCPUs (AMD EPYC).", "HSE06 single point (96 atoms, 3 k-points, spin-polarised, cell with vacuum): 19 min on 32 vCPUs (Intel Xeon).", "Together these used 83 vCPU-hours.", "These runs were for 4 cuts of its faces together."]}}